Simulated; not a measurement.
{"material": "amorphous SiO₂/largely crystalline HfO₂ with an oxide layer of 50% Ga and 50% Mo", "family": "dipole layers between amorphous silica and largely crystalline hafnia", "design": {"dopant": "Ga", "codopant": "Mo", "share": 50}, "added_cations_1e14_per_cm2": {"Ga": 3.63, "Mo": 3.63}, "method": "Learned potentials made this structure. NEP89 quenched the two films, and PET-MAD relaxed them, and then, with every mass set to 25 u, melted the middle of the stack at 5000 K, held it at 3200 K for 4.5 ps, cooled it to 1400 K in 9 ps and then to 100 K, and relaxed it. r²SCAN at 500 eV (PAW, Γ point, dipole correction) then relaxed it for up to 12 steps, towards 0.12 eV/Å. Atoms tagged 0 stayed where the potentials put them, and those tagged 2 moved as one body. The undoped stacks' and crystalline oxides' values were calculated beforehand in the DFT code, with the same PAW files. A threshold shift is the vacuum step of a blank, which is the same stack with a layer of HfO₂, less this stack's.", "check_against_measurements": "This method missed its check: for six elements, differences between mean shifts were 0.32 V off, where 0.25 was allowed and predicting no change gives 0.44. That supports a large change's direction, and not its size. The other quantities are unchecked. No measured shift was compared for Ga. No measured shift was compared for Mo.", "limits": "There is no silicon channel, gate metal or fixed charge, and the layer was put at the interface by hand. The potentials have no explicit long-range electrostatics. PET-MAD's energies favour large dipoles more than r²SCAN's do, so it probably exaggerates differences between layers. The slab's free faces can set its gap. The melt's height is fixed by an assumed volume for each oxide, which the added thickness mostly repeats.", "note": "This is one small glass. Its step scatters from glass to glass by 0.6 to 1.2 V, depending on the layer, so only the mean of many is a prediction. A state's shares are as the DFT code divides it among the atoms, and another division would give other shares.", "zero_of_the_shifts": "The blank only adds HfO₂ to HfO₂, which should shift nothing, yet its vacuum step lies 0.26 ± 0.05 V from that of the stack with no layer, for an unknown cause. So the zero of these shifts is unsure by about that much, and those from the blank were mostly more negative than the measured ones.", "threshold_shift_of_all_cells_V": {"mean": -0.004, "standard_error": 0.075, "cells": 128, "mean_from_the_stack_with_no_layer": 0.261}, "r2SCAN": {"vacuum_step_hafnia_less_silica_eV": -0.211, "slab_gap_eV": 2.178, "highest_filled_state_shares": {"O": 0.96, "Si": 0.0, "Hf": 0.04, "Mo": 0.0, "Ga": 0.0}, "lowest_empty_state_shares": {"O": 0.39, "Si": 0.01, "Hf": 0.03, "Mo": 0.57, "Ga": 0.0}, "threshold_shift_V": -0.556, "largest_force_left_eV_per_angstrom": 0.112, "dopants": {"Ga": {"effective_coordination_number": 3.88, "oxygen_bond_angstrom": 1.85, "share_of_its_oxygens_on_Si": 0.56, "share_of_its_oxygens_on_Hf": 0.19}, "Mo": {"effective_coordination_number": 4.16, "oxygen_bond_angstrom": 1.8, "share_of_its_oxygens_on_Si": 0.12, "share_of_its_oxygens_on_Hf": 0.47}}, "Si_O_Si_bridges": 42, "oxygens_on_one_Si": 12, "O_O_bonds": 0}, "structure_from_the_learned_potentials": {"cell_angstrom": [10.5, 10.5, 30.0], "elements": "O Si Si O O Si Si O O Si O O O O O O Si Si O O O O O Si O O O O O Si O O Si Si Si O O O O O Si O Si O O Si O Si O O O O O O Si Si Si O Si O Si O O O O O Si Si Si O O O O O Hf O O O O O Hf O Hf O Hf O O O O Hf O O O O O Hf O Hf Hf O Hf O O Hf Hf O O O O Hf O O Hf O O Hf Hf O Hf Hf O Hf Hf O O O Hf O O O O Hf O Hf O O Hf Hf O O O O O O O O O O Mo O Mo O O Ga O O O O O O O Mo Ga O Ga O O Ga O Mo", "tags": "10001001011011011111001100001111101001110010110010011001110010110010011122221221212122121122222112222121121211221221121211111121211221122211111111111111111111111111111111", "positions_angstrom": [[0.323, 4.112, 10.268], [0.858, 0.258, 6.658], [0.683, 7.931, 6.31], [0.767, 7.976, 7.94], [7.962, 7.958, 14.418], [5.648, 7.048, 6.564], [1.409, 3.101, 6.723], [4.811, 5.345, 12.383], [6.904, 7.275, 5.512], [2.332, 1.825, 12.476], [10.273, 9.938, 12.297], [8.52, 2.298, 8.185], [2.793, 0.168, 12.682], [5.353, 0.276, 11.633], [2.857, 6.079, 8.029], [1.705, 8.045, 12.907], [3.841, 4.392, 13.315], [5.05, 3.423, 16.041], [9.062, 7.795, 11.253], [1.941, 8.946, 10.292], [10.346, 3.455, 6.464], [1.143, 9.414, 5.776], [1.137, 1.726, 13.55], [9.328, 9.394, 11.163], [4.306, 6.373, 5.908], [8.108, 4.556, 6.964], [7.948, 8.412, 7.597], [8.141, 2.042, 5.712], [7.957, 10.22, 11.312], [7.693, 2.62, 9.536], [8.593, 5.265, 11.496], [2.116, 6.446, 10.644], [5.079, 6.579, 11.407], [8.178, 8.204, 5.976], [6.561, 0.101, 10.633], [1.36, 10.481, 8.18], [1.685, 6.778, 5.782], [1.818, 2.018, 10.931], [6.263, 9.402, 9.57], [2.696, 7.237, 15.63], [8.206, 0.493, 6.266], [6.148, 6.028, 7.712], [9.59, 4.016, 11.326], [6.993, 0.261, 7.36], [3.515, 2.888, 12.733], [2.339, 7.837, 11.401], [1.627, 2.932, 8.31], [8.802, 3.104, 6.789], [9.975, 9.567, 9.683], [5.395, 8.51, 7.294], [6.852, 3.969, 9.215], [8.684, 2.773, 10.814], [4.601, 6.239, 9.915], [9.749, 0.4, 6.78], [2.838, 5.842, 6.436], [1.656, 3.255, 9.884], [8.096, 6.608, 10.798], [6.609, 7.022, 11.362], [6.639, 9.308, 8.029], [1.596, 1.596, 6.09], [9.811, 4.558, 14.246], [2.412, 4.269, 6.15], [4.023, 7.94, 11.758], [6.628, 1.488, 9.842], [9.667, 7.594, 5.786], [8.064, 9.692, 5.271], [3.122, 5.71, 9.568], [0.899, 9.18, 9.031], [7.376, 5.182, 8.281], [8.193, 6.235, 9.217], [8.605, 3.159, 18.865], [2.99, 4.169, 9.986], [4.634, 6.52, 22.918], [4.304, 8.27, 24.729], [3.155, 10.02, 24.303], [7.113, 4.77, 24.682], [0.732, 10.34, 15.162], [9.557, 8.273, 24.726], [7.156, 10.024, 22.723], [4.113, 4.085, 17.248], [0.492, 1.27, 23.196], [1.517, 5.294, 18.657], [5.748, 4.769, 23.204], [8.522, 9.825, 19.127], [3.158, 3.02, 24.3], [1.861, 4.776, 24.679], [0.126, 5.873, 14.751], [7.161, 6.514, 22.721], [5.705, 0.278, 18.941], [7.032, 10.188, 20.434], [4.632, 3.02, 22.91], [4.63, 10.023, 22.918], [9.883, 6.524, 22.913], [1.859, 1.27, 24.669], [9.556, 4.776, 24.729], [1.732, 9.899, 20.514], [8.866, 7.948, 16.758], [8.412, 6.52, 24.306], [5.746, 1.272, 23.208], [9.554, 1.266, 24.724], [8.41, 3.021, 24.311], [5.967, 1.401, 21.161], [1.906, 3.024, 22.716], [4.396, 1.772, 19.912], [4.791, 5.078, 19.246], [7.162, 3.021, 22.725], [3.416, 0.327, 20.664], [9.882, 3.024, 22.921], [0.514, 0.989, 20.941], [9.874, 1.187, 19.291], [9.876, 10.02, 22.908], [7.115, 8.27, 24.675], [2.342, 3.402, 18.137], [1.906, 10.017, 22.716], [1.91, 6.52, 22.716], [7.358, 3.083, 20.651], [7.463, 6.393, 20.6], [4.301, 1.275, 24.729], [10.094, 4.698, 19.354], [3.158, 6.519, 24.304], [6.608, 3.65, 16.343], [4.794, 0.334, 17.164], [1.916, 6.519, 20.543], [4.833, 1.816, 15.874], [0.648, 4.982, 21.024], [2.542, 8.233, 19.316], [0.497, 4.774, 23.202], [3.416, 3.556, 19.818], [1.863, 8.272, 24.673], [3.424, 1.525, 18.158], [0.754, 8.187, 21.095], [8.41, 10.02, 24.305], [7.112, 1.274, 24.684], [9.82, 8.4, 18.425], [6.578, 8.252, 20.839], [4.303, 4.766, 24.723], [0.496, 8.274, 23.198], [5.744, 8.272, 23.204], [6.701, 5.728, 18.805], [3.788, 6.154, 20.506], [6.02, 4.85, 21.079], [8.6, 4.695, 20.836], [8.379, 1.309, 20.659], [4.033, 6.623, 17.909], [0.564, 2.86, 18.906], [2.46, 5.174, 13.423], [6.562, 6.503, 16.173], [7.703, 0.246, 14.164], [6.932, 9.378, 14.772], [1.791, 2.385, 16.295], [8.206, 6.44, 15.891], [9.914, 1.236, 16.969], [0.549, 10.062, 18.812], [7.372, 4.149, 17.855], [0.946, 7.673, 17.45], [3.454, 9.39, 16.975], [5.969, 3.179, 19.13], [8.309, 5.175, 14.457], [10.204, 3.946, 12.804], [6.456, 9.754, 16.456], [9.278, 6.797, 19.517], [0.39, 1.638, 15.586], [1.119, 10.012, 13.411], [9.955, 3.201, 15.159], [1.73, 6.567, 14.274], [4.643, 4.187, 14.679], [5.268, 9.117, 14.036], [4.375, 9.701, 12.6], [8.86, 5.273, 17.191], [2.777, 7.77, 17.416]]}, "structure_after_r2SCAN": {"cell_angstrom": [10.5, 10.5, 30.0], "elements": "O Si Si O O Si Si O O Si O O O O O O Si Si O O O O O Si O O O O O Si O O Si Si Si O O O O O Si O Si O O Si O Si O O O O O O Si Si Si O Si O Si O O O O O Si Si Si O O O O O Hf O O O O O Hf O Hf O Hf O O O O Hf O O O O O Hf O Hf Hf O Hf O O Hf Hf O O O O Hf O O Hf O O Hf Hf O Hf Hf O Hf Hf O O O Hf O O O O Hf O Hf O O Hf Hf O O O O O O O O O O Mo O Mo O O Ga O O O O O O O Mo Ga O Ga O O Ga O Mo", "tags": "10001001011011011111001100001111101001110010110010011001110010110010011122221221212122121122222112222121121211221221121211111121211221122211111111111111111111111111111111", "positions_angstrom": [[0.411, 4.021, 10.323], [0.858, 0.258, 6.658], [0.683, 7.931, 6.31], [0.767, 7.976, 7.94], [8.126, 7.728, 14.468], [5.648, 7.048, 6.564], [1.409, 3.101, 6.723], [4.962, 5.199, 12.376], [6.904, 7.275, 5.512], [2.469, 1.695, 12.462], [10.366, 9.875, 12.296], [8.52, 2.298, 8.185], [2.91, 0.02, 12.637], [5.432, 0.206, 11.684], [2.857, 6.079, 8.029], [1.779, 7.915, 12.915], [4.012, 4.23, 13.327], [5.238, 3.193, 16.055], [9.086, 7.807, 11.227], [1.941, 8.864, 10.286], [10.346, 3.455, 6.464], [1.143, 9.414, 5.776], [1.302, 1.587, 13.558], [9.38, 9.398, 11.169], [4.306, 6.373, 5.908], [8.108, 4.556, 6.964], [7.948, 8.412, 7.597], [8.141, 2.042, 5.712], [8.03, 10.251, 11.304], [7.696, 2.625, 9.542], [8.772, 5.282, 11.519], [2.159, 6.366, 10.634], [5.144, 6.457, 11.408], [8.178, 8.204, 5.976], [6.615, 0.093, 10.649], [1.36, 10.481, 8.18], [1.685, 6.778, 5.782], [1.942, 1.926, 10.918], [6.313, 9.397, 9.579], [2.885, 7.02, 15.669], [8.206, 0.493, 6.266], [6.148, 6.028, 7.712], [9.663, 3.955, 11.358], [6.993, 0.261, 7.36], [3.671, 2.742, 12.709], [2.382, 7.756, 11.391], [1.627, 2.932, 8.31], [8.802, 3.104, 6.789], [9.993, 9.597, 9.681], [5.395, 8.51, 7.294], [6.852, 3.969, 9.215], [8.691, 2.785, 10.806], [4.65, 6.144, 9.914], [9.749, 0.4, 6.78], [2.838, 5.842, 6.436], [1.732, 3.177, 9.896], [8.169, 6.574, 10.805], [6.667, 6.936, 11.354], [6.639, 9.308, 8.029], [1.596, 1.596, 6.09], [9.95, 4.351, 14.3], [2.412, 4.269, 6.15], [4.08, 7.821, 11.738], [6.643, 1.484, 9.861], [9.667, 7.594, 5.786], [8.064, 9.692, 5.271], [3.162, 5.649, 9.554], [0.899, 9.18, 9.031], [7.376, 5.182, 8.281], [8.229, 6.196, 9.22], [8.836, 2.884, 18.931], [3.062, 4.101, 9.948], [4.917, 6.194, 22.994], [4.587, 7.943, 24.805], [3.438, 9.693, 24.379], [7.396, 4.444, 24.759], [0.907, 10.168, 15.154], [9.84, 7.946, 24.802], [7.439, 9.697, 22.8], [4.308, 3.813, 17.283], [0.775, 0.944, 23.273], [1.735, 4.981, 18.736], [6.032, 4.443, 23.281], [8.769, 9.511, 19.2], [3.442, 2.693, 24.377], [2.144, 4.449, 24.755], [0.329, 5.622, 14.783], [7.444, 6.188, 22.798], [5.959, 0.009, 18.978], [7.27, 9.88, 20.487], [4.915, 2.694, 22.986], [4.913, 9.696, 22.995], [10.166, 6.197, 22.989], [2.142, 0.944, 24.745], [9.839, 4.449, 24.806], [1.992, 9.593, 20.591], [9.076, 7.679, 16.837], [8.695, 6.194, 24.382], [6.03, 0.946, 23.284], [9.837, 0.939, 24.801], [8.693, 2.695, 24.387], [6.217, 1.097, 21.222], [2.189, 2.698, 22.793], [4.642, 1.483, 19.983], [5.026, 4.792, 19.299], [7.445, 2.694, 22.801], [3.684, 0.009, 20.707], [10.165, 2.698, 22.997], [0.778, 0.677, 21.011], [10.131, 0.867, 19.38], [10.159, 9.694, 22.984], [7.398, 7.943, 24.751], [2.56, 3.116, 18.202], [2.189, 9.691, 22.792], [2.194, 6.193, 22.793], [7.602, 2.774, 20.726], [7.719, 6.077, 20.683], [4.584, 0.948, 24.805], [10.338, 4.382, 19.466], [3.441, 6.193, 24.38], [6.79, 3.446, 16.374], [5.02, 0.107, 17.221], [2.171, 6.207, 20.63], [5.038, 1.579, 15.898], [0.92, 4.662, 21.108], [2.812, 7.944, 19.368], [0.78, 4.448, 23.278], [3.664, 3.27, 19.874], [2.146, 7.946, 24.749], [3.653, 1.257, 18.219], [1.018, 7.867, 21.153], [8.693, 9.693, 24.381], [7.395, 0.948, 24.76], [10.074, 8.085, 18.495], [6.85, 7.94, 20.909], [4.586, 4.439, 24.8], [0.779, 7.947, 23.274], [6.027, 7.945, 23.281], [6.942, 5.426, 18.886], [4.051, 5.883, 20.552], [6.272, 4.529, 21.145], [8.855, 4.378, 20.94], [8.621, 1.0, 20.714], [4.25, 6.326, 17.942], [0.802, 2.539, 18.974], [2.642, 5.035, 13.418], [6.714, 6.318, 16.275], [7.856, -0.012, 14.111], [7.078, 9.14, 14.754], [1.962, 2.181, 16.335], [8.355, 6.206, 15.983], [10.121, 1.004, 17.037], [0.796, 9.753, 18.884], [7.578, 3.832, 17.918], [1.185, 7.37, 17.538], [3.729, 9.12, 17.044], [6.211, 2.879, 19.176], [8.461, 4.979, 14.521], [10.247, 3.758, 12.83], [6.656, 9.54, 16.44], [9.53, 6.466, 19.58], [0.548, 1.44, 15.639], [1.234, 9.896, 13.391], [10.101, 2.984, 15.202], [1.897, 6.396, 14.314], [4.808, 3.969, 14.692], [5.416, 8.883, 13.985], [4.5, 9.556, 12.607], [9.009, 5.004, 17.216], [3.023, 7.509, 17.48]]}, "run_times": ["melt and quench of 2 cells with the learned potential PET-MAD, 64 runs (170 atoms): 2,516 to 6,238 s each on 4 vCPUs (AMD EPYC, Intel Xeon).", "r²SCAN relaxation, 128 runs (170 atoms): 104 to 777 s each on 16 vCPUs (AMD EPYC, Intel Xeon).", "HSE06 single point, 4 runs (170 atoms): 717 to 987 s each on 16 vCPUs (AMD EPYC, Intel Xeon)."]}